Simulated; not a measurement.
{"formula": "Mg3Sn2O7", "space_group": "Cmc2_1", "property": "Pockels effect", "method": {"name": "r²SCAN perturbation theory for χ⁽²⁾, the Raman tensors, the Born charges and the vibrations at Γ, in a clamped cell at 0 K and at low optical frequency", "program": "The DFT code, with our own scripts for combining those by Veithen, Gonze and Ghosez's formula", "known_error": "In our tests of χ⁽²⁾, from which the electrons' part follows, on 17 crystals with gaps over 1.5 eV in r²SCAN, a main entry was typically 15% from the one measured with infrared light and at worst 3 times it, in NaNO₂, and small entries were far rougher."}, "notes": ["The electrons' response keeps r²SCAN's own gap, which is about 3.3 eV on its k-mesh, though a mesh can miss the band edges. The electrons' part of r doesn't rest on the vibrations, and is given for its own best directions.", "Where a cation has a lone pair, as Pb, Bi and Sn can, r²SCAN can greatly overstate the polar distortion, as it did in PbTiO₃ and Sn₂P₂S₆.", "The values leave out spin–orbit coupling.", "The remaining notes are on the crystal's structure and ground state.", "The gap in r²SCAN is typically 20 to 30% too narrow, by our tests."], "values": {"largest_r_pm_per_V": null, "largest_n3r_pm_per_V": null, "largest_n3r_over_the_permittivity_along_the_field_pm_per_V": null, "largest_electrons_part_pm_per_V": 0.48, "refractive_indices_for_light_polarised": {"along a": 1.888, "along b": 1.906, "along c": 1.902}}, "structure": {"cell": {"a": 18.393, "b": 5.312, "c": 5.421}, "sites": [["Mg", "4a", 0, 0.2394, 0], ["Mg", "8b", 0.2002, 0.2651, 0.0958], ["Sn", "8b", 0.1054, 0.2523, 0.5374], ["O", "4a", 0, 0.1225, 0.625], ["O", "8b", 0.077, 0.411, 0.2026], ["O", "8b", 0.1371, 0.0691, 0.8491], ["O", "8b", 0.2075, 0.3806, 0.4626]], "relaxed_in": "r²SCAN", "starting_structure": "a calculated one from the Alexandria database"}, "ground_state": {"method": "r²SCAN", "program": "dft", "energy_above_hull_meV_per_atom": 70, "magnetic_order": "none"}, "notes_on_the_results": {"notes": ["No r is given. A vibration at Γ is imaginary, at 88i cm⁻¹, so in r²SCAN the crystal would distort, unless zero-point motion or heat holds it. The ions' response is given only at a minimum. That vibration's kinetic energy is 67% O, 19% Mg and 14% Sn. Moving the atoms along the vibration at 88i cm⁻¹ would lower the space group to Cc."]}, "run_times": {"this_property": ["r²SCAN DFPT Raman tensors and χ⁽²⁾ with their ground state (24 atoms, 3×3×3 k-mesh, 5×5×5 k-mesh for the density and further k-points of its own for the field's response): 3.0 min on 16 vCPUs (AMD EPYC).", "r²SCAN DFPT Γ-point phonons, permittivity and Born charges with their ground state (24 atoms, 36 k-points, further k-points of its own for the field's response): 57 s on 16 vCPUs (AMD EPYC).", "Together these used 63 vCPU-minutes."]}}